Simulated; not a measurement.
{"formula": "Ga4TiO8", "space_group": "C2/m", "property": "lattice thermal conductivity", "of": {"temperature_K": 300}, "method": {"name": "the phonons' Boltzmann equation with three-phonon, four-phonon and isotope scattering, and wave-like tunnelling between branches, on forces from r²SCAN", "program": "The DFT code, phono3py 4.13 and FourPhonon 1.3, with our own scripts for the force constants", "known_error": "In our test of r²SCAN near 300 K on 44 crystals that are bonded in three dimensions, it lay typically 13% above single crystals' measured values and 50% above polycrystals', and one in ten was off by a factor of 2."}, "notes": ["The crystal is taken as perfectly ordered, and any mixing of its elements on one kind of site, as in a solid solution, would usually lower the conductivity, and greatly if their masses differ widely.", "The conductivity is a mean over directions, for the perfect lattice as it is at 0 K, whether or not that survives to this temperature.", "The force constants were fitted to the forces in 108 randomly displaced supercells, with Born charges found by perturbation theory with r²SCAN.", "The strongest bonds set the cubic forces' share, which says little of a loosely held atom.", "The carriers' medians are weighted by the heat that each mode carries, and that of the free path needn't be the product of the other two. These medians follow whichever modes still carry the heat, so more scattering can raise them.", "The carriers' speed along a direction is only its part that way, and the figures that name no direction are of the mean.", "Branches are counted from the lowest at each wavevector.", "The phonons' mesh has 850 wavevectors, and a listed mode's share of the heat is that of all its equivalent wavevectors together. The modes nearest Γ also stand for the longer waves that the mesh misses, so their shares, and those of the lowest frequencies, depend on the mesh.", "Tunnelling between branches is in the conductivity, and is left out of the shares of the heat and of the medians.", "The grains' walls are taken to scatter every phonon. The values by axis within one grain have the bulk crystal's tunnelling.", "Wavevectors q are in the reciprocal axes of the conventional cell.", "The remaining notes are on the crystal's structure and ground state.", "The gap in r²SCAN is typically 20 to 30% too narrow, by our tests."], "structure": {"cell": {"a": 12.234, "b": 3.023, "c": 9.495, "beta": 124.29}, "sites": [["Ga", "4i", 0.2402, 0, 0.6362], ["Ga", "4i", 0.4642, 0, 0.2877], ["Ti", "2a", 0, 0, 0], ["O", "4i", 0.1076, 0, 0.6891], ["O", "4i", 0.1657, 0, 0.2202], ["O", "4i", 0.3547, 0, 0.5406], ["O", "4i", 0.4428, 0, 0.0794]], "relaxed_in": "r²SCAN", "starting_structure": "a calculated one from the Materials Project"}, "values": {"conductivity_W_per_m_K": 9.6, "conductivity_by_axis_W_per_m_K": {"a": 5.0, "b": 17, "c": 6.5}, "principal_conductivities_W_per_m_K": [5.0, 7.2, 17], "isotopically_pure_conductivity_W_per_m_K": 9.7, "conductivity_in_100_nm_grains_W_per_m_K": 6.8, "conductivity_by_axis_within_one_100_nm_grain_W_per_m_K": {"a": 3.5, "b": 12, "c": 4.5}, "frequency_below_which_heat_is_carried_in_100_nm_grains_cm-1": {"50%": 117, "90%": 262}, "percent_of_heat_by_the_lowest_three_branches_in_100_nm_grains": 50, "lattice_thermal_diffusivity_mm2_per_s": 3.5, "isochoric_heat_capacity_MJ_per_m3_K": 2.72, "heat_carriers": {"median_free_path_nm": 29, "median_speed_km_per_s": 3.5, "median_lifetime_ps": 7.1, "percent_of_heat_capacity_that_carries_half_the_heat": 1.4}, "heat_carriers_along_the_best_direction": {"median_speed_km_per_s": 3.0, "median_lifetime_ps": 5.6, "percent_of_heat_capacity_that_carries_half_the_heat": 1.7}, "heat_carriers_along_the_worst_direction": {"median_speed_km_per_s": 2.2, "median_lifetime_ps": 8.0, "percent_of_heat_capacity_that_carries_half_the_heat": 0.48}, "frequency_below_which_heat_is_carried_cm-1": {"50%": 92, "90%": 225}, "percent_of_heat_by_frequency_cm-1": {"0 to 50": 19, "50 to 100": 34, "100 to 150": 20, "150 to 200": 12, "200 to 250": 6, "250 to 300": 3, "300 to 350": 2, "over 350": 3}, "percent_of_heat_by_branch": {"1": 22, "2": 24, "3": 16, "4": 5, "5": 4, "6": 5, "7 to 39": 24}, "modes_that_carry_the_most_heat": [{"branch": 2, "at": "q = (0, 1/17, 0)", "equivalent_wavevectors": 2, "frequency_cm-1": 28, "speed_km_per_s": 4.3, "lifetime_ps": 160, "percent_of_heat": 3.9}, {"branch": 3, "at": "q = (1/5, 1/17, 0)", "equivalent_wavevectors": 4, "frequency_cm-1": 68, "speed_km_per_s": 7.6, "lifetime_ps": 16, "percent_of_heat": 2.1}, {"branch": 3, "at": "q = (1/5, 0, 0)", "equivalent_wavevectors": 2, "frequency_cm-1": 40, "speed_km_per_s": 6.2, "lifetime_ps": 40, "percent_of_heat": 2.0}, {"branch": 3, "at": "q = (0, 1/17, 0)", "equivalent_wavevectors": 2, "frequency_cm-1": 55, "speed_km_per_s": 8.3, "lifetime_ps": 18, "percent_of_heat": 1.6}, {"branch": 1, "at": "q = (1/5, 0, −1/5)", "equivalent_wavevectors": 2, "frequency_cm-1": 26, "speed_km_per_s": 3.7, "lifetime_ps": 74, "percent_of_heat": 1.5}, {"branch": 2, "at": "q = (1/5, 0, 0)", "equivalent_wavevectors": 2, "frequency_cm-1": 25, "speed_km_per_s": 3.8, "lifetime_ps": 71, "percent_of_heat": 1.4}, {"branch": 2, "at": "q = (0, 1/17, 1/5)", "equivalent_wavevectors": 4, "frequency_cm-1": 51, "speed_km_per_s": 4.6, "lifetime_ps": 25, "percent_of_heat": 1.2}, {"branch": 1, "at": "q = (1/5, 1/17, 0)", "equivalent_wavevectors": 4, "frequency_cm-1": 34, "speed_km_per_s": 3.7, "lifetime_ps": 37, "percent_of_heat": 1.2}], "heat_capacity_weighted_anharmonic_linewidth_percent_of_frequency": 2.3, "cubic_forces_at_classical_thermal_displacements_percent_of_harmonic": 15, "four_phonon_percent_of_heat_carrying_phonons_scattering": 12, "tunnelling_percent_of_conductivity": 5}, "ground_state": {"method": "r²SCAN", "program": "dft", "energy_above_hull_meV_per_atom": 5, "magnetic_order": "none"}, "notes_on_the_results": {"notes": ["The direction of the lowest principal value lies 1° from a.", "The conductivity would be 21% higher without four-phonon scattering, and 3% lower in the relaxation-time approximation.", "Our own correction for the longest sound waves, which phono3py's mesh samples poorly, gives 10% of the conductivity.", "Tunnelling isn't calculated again for the mean values without four-phonon scattering, with one isotope of each element and in grains, but is held at 0.51 W/(m K).", "By the fitted force constants, the lowest optical mode at Γ is 78 cm⁻¹, moving the atoms mostly along b, with 87% of its kinetic energy on Ti; and the lowest mode of the waves that double the cell, at q = (1, 0, 1/2), is 63 cm⁻¹, moving the atoms mostly along b, with 93% of its kinetic energy on Ti.", "A separate calculation of its harmonic spectrum, by frozen waves, found no imaginary mode at its own wavevectors."]}, "run_times": {"this_property": ["Drawing of randomly displaced supercells: 2 s on 4 vCPUs (AMD EPYC).", "r²SCAN single point, 46 runs: from 9 s (39 atoms, 18 k-points) to 20 s (65 atoms, 12 k-points) on 16 vCPUs (AMD EPYC), summing to 9.2 min.", "r²SCAN single point, 66 runs: from 11 s (39 atoms, 2×2×2 k-mesh) to 34 s (52 atoms, 2×2×2 k-mesh) on 4 vCPUs (AMD EPYC), summing to 22 min.", "r²SCAN DFPT permittivity and Born charges with their ground state (13 atoms, 81 k-points, further k-points of its own for the field's response): 17 s on 16 vCPUs (AMD EPYC).", "phono3py and FourPhonon, phonon Boltzmann transport with three-phonon scattering and randomly sampled four-phonon processes, after a fit of force constants to given forces (13 atoms, 850 three-phonon q-points): 6.4 min on 16 vCPUs (AMD EPYC).", "Together these used 5.7 vCPU-hours."]}}